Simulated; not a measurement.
{"subject": "Diffusion of one Ir adatom on Ge(100)-(2×1), with one H on each dimer atom", "series": ["Adatoms on Ge(100)-(2×1), with one H on each dimer atom, in which the adatom changes"], "substrate": "The cell has Ge₅₆H₂₄ and one adatom, in 11.31 × 11.31 Å at 90°, and is 26.2 Å high. The slab was cut from the bulk crystal, with 7 atomic layers and an H-capped back. The lowest 2 layers and their H are held. Its lattice constants are r²SCAN+rVV10's. The clean slab was relaxed in each semilocal method, also from one random shake, which found nothing lower by over 0.02 eV.", "method": {"r²SCAN+rVV10": "Plane-wave PAW in the DFT code, with a cutoff of 570 eV (the middle of a smooth one), 2 × 2 k-points shifted off Γ, Gaussian smearing of 0.01 eV extrapolated to zero, and a dipole correction. Spin is collinear, with a free moment. Each site and saddle is converged to 0.03 eV/Å on DFT's own forces, and each saddle's DFT curvature along its path is negative or nearly zero, unless a doubt says otherwise. Forces had an SCF tolerance of 1e-6 eV an atom, which is looser than the default. Each energy had the default, and the program's search for lower electronic states.", "rev-vdW-DF2": "Converged in the same way in the same cell, with a cutoff of 510 eV. Its points began at r²SCAN+rVV10's, and it had no search of its own for other sites or paths.", "PBEsol": "Converged in the same way in the same cell, with a cutoff of 510 eV. r²SCAN+rVV10's points didn't give its barriers, so it had a search of its own, from those paths.", "HSE06+D3(BJ)": "Single points on r²SCAN+rVV10's structures, at 510 eV, with the search for lower electronic states. D3 has its published weights, under which its coefficients can jump along a path, so the barriers are HSE06's without it. Only each route's highest saddle was repeated.", "search": "The learned potential PET-MAD-S v1.6.0, corrected to this case's 664 r²SCAN+rVV10 points, proposed the structures. From 16 unlike places it found 32 sites and traced 124 paths between sites. Exchange with the surface's atoms isn't covered. Every energy here is DFT's, but which sites a saddle joins, and the stability of each point in other directions, rest on that corrected potential. Two uncorrected potentials also relaxed starts on and between the surface's caps. DFT tried 4 proposals of theirs, which gave no site under the lowest until then. One more round let routes stop at minima beneath the surface that lie above the lowest site, and gave no clearly lower route on the corrected potential.", "left_out": "The energies have no zero-point or thermal part, and no spin–orbit coupling. The cell is neutral, and the surface has no defects but those named."}, "known_errors": ["Against 87 measured barriers on flat faces, mostly of metals, r²SCAN+rVV10's median error is 26% (0.08 eV), more often too high than too low, which misses our mark of 20%. Between cases that share an adatom or a substrate and differ by over 0.1 eV, it has the right order in 169 of 186 pairs, with a mean error of 47% of the mean difference. The measurements have errors too, and those of different laboratories sometimes differ severalfold. Only 9 of them aren't on metals (Ge(001), Si(001), TiO2(110), graphene), and there the median error is 31% (0.09 eV), or 26% in PBEsol.", "Against 26 measured adsorption energies of metal atoms, nearly all on metals, r²SCAN+rVV10's median error is 26% (0.53 eV; always guessing the measured median gives 15%), and it binds too strongly in 21. That misses our mark of 10%.", "A harder search from other starts, begun on another potential, was made for 19 random cases of this sort (4 slower ones, on the less symmetric faces above all, had not ended, and may do worse). It changed 1 of 18 barriers by over 0.03 eV (+0.12 eV), and 3 more had a value in only one of the searches. Rearranged structures are only met by chance, and it met one over 0.1 eV below the usual search's lowest in 4 of those cases. In one its lowest site was 0.1 eV (3%) lower.", "Thicker or wider slabs of this sort weren't tried with an adatom."], "meanings": "An adsorption energy is from the clean slab and the free atom, and is negative where the atom binds. A barrier for hopping is the highest saddle on the lowest route that was found from the adatom's lowest site to a copy of it, less that site's energy. A structure counts as rearranged, and not as a site, if an atom of the slab has left its place, or if the adatom lies over 2 Å below where it would touch the slab from above (by covalent radii). Hydrogen isn't counted in that height, and at a site the hydrogens may have turned, and one may have left its atom, by up to 4.2 Å.", "doubts": ["Some of these results are doubtful; see the notes after them."], "energies_eV": {"barrier for hopping, in the easiest direction": {"r²SCAN+rVV10": 0.942, "rev-vdW-DF2": 1.168, "HSE06": 0.79}, "barrier for hopping, in any other direction": {"r²SCAN+rVV10": 1.082, "rev-vdW-DF2": 1.278, "HSE06": 1.102}, "adsorption energy": {"r²SCAN+rVV10": -5.208, "rev-vdW-DF2": -5.793, "PBEsol": -6.465, "HSE06+D3(BJ)": -4.948}, "adsorption energy in the rearranged structure": {"r²SCAN+rVV10": -5.648}}, "not_found": ["PBEsol has no barrier for hopping in the easiest direction, as its search ended with no route whose site and highest saddle it had both matched to converged ones."], "agreement_between_methods": ["The barrier for hopping spans 0.378 eV among these 3 methods, or 39% of their mean size.", "The adsorption energy spans 1.517 eV among these 4 methods, or 27% of their mean size.", "They agree on the sign of each energy that more than one of them gives."], "routes_in_r²SCAN+rVV10": {"barrier for hopping, in the easiest direction": "The route runs along the dimer rows. On the corrected potential the route has 12 moves, of 0.2, 0.3, 0.1, 0.5, 1.5, 0.7, 1.5, 0.5, 0.1, 0.3, 0.2 and 0.1 Å, and advances by (2.8, 2.8) Å. A move of under 0.3 Å is the surface's own rearrangement, such as a dimer's flip.", "barrier for hopping, in any other direction": "The route runs across the dimer rows. On the corrected potential the route has 19 moves, of 0.1, 0.3, 0.2, 0.2, 0.6, 1.3, 0.2, 0.3, 2.0, 0.4, 2.0, 0.3, 0.2, 1.3, 0.6, 0.2, 0.2, 0.3 and 0.1 Å, and advances by (5.6, -5.7) Å. A move of under 0.3 Å is the surface's own rearrangement, such as a dimer's flip."}, "sites_and_saddles_in_r²SCAN+rVV10": {"lowest site": {"nearest_neighbours_A": "1 H at 1.62, 1 Ge at 2.39, 3 Ge at 2.51, 1 Ge at 2.52, 1 Ge at 2.81, 1 Ge at 2.82", "height_over_the_clean_slab's_outermost_atom_A": -1.71, "most_displaced_atom_of_the_slab": "H, by 2.76 Å, with its neighbours 1 Ir at 1.62 Å", "adatom's_Bader_charge_e": -0.69, "adatom's_Hirshfeld_moment_muB": 0.07, "cell's_moment_muB": 1.0, "highest_filled_and_lowest_empty_level_at_the_sampled_k_points_from_the_vacuum_eV": {"r²SCAN+rVV10": [-5.02, -4.24], "HSE06+D3(BJ)": [-5.17, -4.06]}, "atoms_around_the_adatom_A": "Ir 0.00 0.00 0.00; H 0.02 0.06 1.62; Ge 0.00 -0.02 -2.39; Ge 0.29 2.46 0.41; Ge -2.46 -0.29 0.43; Ge 2.47 0.24 0.41; Ge -0.32 -2.46 0.45; Ge -1.99 1.98 -0.21; Ge 1.95 -2.02 -0.21; H 2.85 0.41 1.89; H 0.44 2.86 1.89; H -2.85 -0.44 1.91"}, "saddle of the hop in the easiest direction": {"energy_over_the_lowest_site_eV": 0.942, "nearest_neighbours_A": "2 H at 1.65, 1 Ge at 2.29, 1 Ge at 2.30", "height_over_the_clean_slab's_outermost_atom_A": 0.35, "most_displaced_atom_of_the_slab": "H, by 1.41 Å, with its neighbours 1 Ir at 1.65 Å", "adatom's_Bader_charge_e": -0.33, "adatom's_Hirshfeld_moment_muB": 0.46, "cell's_moment_muB": 1.0, "highest_filled_and_lowest_empty_level_at_the_sampled_k_points_from_the_vacuum_eV": {"r²SCAN+rVV10": [-4.83, -4.08], "HSE06+D3(BJ)": [-4.93, -3.83]}, "adatom's_rough_share_of_the_motion_along_the_path": 0.27, "atoms_around_the_adatom_A": "Ir 0.00 0.00 0.00; H 0.04 -1.63 0.28; H -0.07 1.63 0.29; Ge -1.00 0.98 -1.82; Ge 0.99 -1.00 -1.81; Ge 0.06 2.79 -3.05; Ge 2.81 0.07 -3.03; Ge -0.08 -2.81 -3.05; Ge -2.83 -0.09 -3.03"}, "saddle of the hop in another direction": {"energy_over_the_lowest_site_eV": 1.082, "nearest_neighbours_A": "1 H at 1.54, 1 Ge at 2.31, 1 Ge at 2.33", "height_over_the_clean_slab's_outermost_atom_A": -1.37, "most_displaced_atom_of_the_slab": "H, by 2.81 Å, with its neighbours 1 Ir at 1.54 Å", "adatom's_Bader_charge_e": -0.43, "adatom's_Hirshfeld_moment_muB": 0.26, "cell's_moment_muB": 1.0, "highest_filled_and_lowest_empty_level_at_the_sampled_k_points_from_the_vacuum_eV": {"r²SCAN+rVV10": [-4.71, -4.12], "HSE06+D3(BJ)": [-4.86, -3.91]}, "adatom's_rough_share_of_the_motion_along_the_path": 0.46, "atoms_around_the_adatom_A": "Ir 0.00 0.00 0.00; H -1.33 -0.47 -0.61; Ge 1.67 -0.15 -1.59; Ge 0.23 -2.28 0.42; Ge 0.00 1.26 -2.69; Ge -1.46 2.69 -1.30; H 2.90 1.05 1.32; Ge 3.42 0.69 -0.09; H -2.97 1.31 1.38; Ge -1.33 -3.17 -1.28; Ge -3.34 1.70 -0.06; Ge -2.81 -1.67 -2.60"}, "other site 1": {"energy_over_the_lowest_site_eV": 0.056, "nearest_neighbours_A": "1 H at 1.58, 2 Ge at 2.38, 1 Ge at 2.52, 1 Ge at 2.65, 1 Ge at 2.67, 1 Ge at 2.69, 1 Ge at 2.74", "height_over_the_clean_slab's_outermost_atom_A": -1.46, "most_displaced_atom_of_the_slab": "H, by 2.52 Å, with its neighbours 1 Ir at 1.58 Å", "adatom's_Bader_charge_e": -0.63, "adatom's_Hirshfeld_moment_muB": 0.0, "atoms_around_the_adatom_A": "Ir 0.00 0.00 0.00; H 0.07 0.02 1.58; Ge 0.62 -1.80 -1.43; Ge 2.15 0.98 0.33; Ge -0.97 -2.19 0.77; Ge -1.68 1.67 -1.18; Ge -2.65 -0.19 0.18; Ge 0.21 2.67 0.14; Ge -0.30 0.25 -2.71; H 2.73 1.01 1.75; H -0.28 3.19 1.50; H -3.22 0.34 1.50"}, "other site 2": {"energy_over_the_lowest_site_eV": 0.089, "nearest_neighbours_A": "1 Ge at 2.32, 4 Ge at 2.51, 1 Ge at 2.78", "height_over_the_clean_slab's_outermost_atom_A": -1.84, "most_displaced_atom_of_the_slab": "Ge, by 1.21 Å, with its neighbours 2 Ge at 2.40, 1 Ge at 2.46, 1 Ir at 2.79 Å", "adatom's_Bader_charge_e": -0.84, "adatom's_Hirshfeld_moment_muB": 0.43, "cell's_moment_muB": 1.0, "highest_filled_and_lowest_empty_level_at_the_sampled_k_points_from_the_vacuum_eV": {"r²SCAN+rVV10": [-4.61, -4.06]}, "atoms_around_the_adatom_A": "Ir 0.00 0.00 0.00; Ge 0.02 -0.02 -2.32; Ge -2.43 -0.31 0.53; Ge 0.31 2.43 0.53; Ge -0.30 -2.44 0.53; Ge 2.44 0.30 0.53; Ge 1.96 -1.96 -0.11; Ge -1.97 1.97 -0.08; H 0.46 2.78 2.02; H -2.78 -0.46 2.02; H -0.43 -2.79 2.02; H 2.79 0.43 2.02"}, "other site 3": {"energy_over_the_lowest_site_eV": 0.467, "nearest_neighbours_A": "1 H at 1.55, 1 Ge at 2.31, 1 Ge at 2.39, 1 Ge at 2.40", "height_over_the_clean_slab's_outermost_atom_A": -0.59, "most_displaced_atom_of_the_slab": "H, by 2.63 Å, with its neighbours 1 Ir at 1.55 Å", "adatom's_Bader_charge_e": -0.43, "adatom's_Hirshfeld_moment_muB": 0.35, "cell's_moment_muB": 1.0, "highest_filled_and_lowest_empty_level_at_the_sampled_k_points_from_the_vacuum_eV": {"r²SCAN+rVV10": [-4.87, -4.4]}, "atoms_around_the_adatom_A": "Ir 0.00 0.00 0.00; H 1.13 -1.04 0.20; Ge -0.04 -0.43 -2.26; Ge 1.19 2.05 -0.31; Ge -1.96 -1.32 -0.43; H 1.81 2.73 0.94; Ge -0.78 3.55 -0.77; Ge -3.61 0.60 -0.79; Ge -1.28 1.17 -3.64; Ge -2.59 2.47 -2.04"}, "rearranged structure": {"energy_over_the_lowest_site_eV": -0.44, "nearest_neighbours_A": "1 H at 1.61, 1 Ge at 2.20, 1 Ge at 2.43, 1 Ge at 2.44, 1 Ge at 2.53", "height_over_the_clean_slab's_outermost_atom_A": -1.38, "most_displaced_atom_of_the_slab": "H, by 2.12 Å, with its neighbours 1 Ir at 1.61 Å", "adatom's_Bader_charge_e": -0.74, "adatom's_Hirshfeld_moment_muB": 0.0, "atoms_around_the_adatom_A": "Ir 0.00 0.00 0.00; H 1.35 0.45 0.76; Ge -1.46 0.21 1.63; Ge 0.60 2.01 -1.22; Ge 1.55 -1.87 0.10; Ge -2.03 -0.81 -1.28; Ge 1.94 0.59 -2.77; H 2.16 -2.43 1.40; Ge 3.31 -0.78 -1.26; Ge -0.80 -2.22 -2.85; Ge 0.53 -3.60 -1.31; Ge 2.56 2.95 -0.06; Ge -3.08 -2.71 -0.09"}}, "in_the_other_searches": {"PBEsol": {"lowest site": {"nearest_neighbours_A": "1 H at 1.59, 1 Ge at 2.39, 1 Ge at 2.40, 1 Ge at 2.51, 1 Ge at 2.64, 1 Ge at 2.65, 1 Ge at 2.67, 1 Ge at 2.71", "size_of_the_adatom's_moment_muB": 0.0}}}, "clean_surface": {"band_edges_on_a_Γ_centred_2x2_mesh_from_the_vacuum_eV": {"r²SCAN+rVV10": [-4.9, -3.54], "HSE06+D3(BJ)": [-5.07, -3.34]}, "the_same_at_the_k_points_of_the_adatom's_runs,_which_can_miss_the_edges": {"r²SCAN+rVV10": [-4.93, -3.54], "HSE06+D3(BJ)": [-5.11, -3.32]}}, "free_atom": {"moment_muB": {"r²SCAN+rVV10": 3.0, "rev-vdW-DF2": 3.0, "PBEsol": 3.0, "HSE06+D3(BJ)": 3.0}}, "notes_on_the_results": {"doubts": ["The search in r²SCAN+rVV10 ended with a site or path that DFT hadn't converged and that might change a barrier.", "The search in PBEsol stopped at its limit of paths or time, with rival routes untraced, so a barrier may be too high, and the direction that is called the easiest is only the easiest that was found.", "In r²SCAN+rVV10 the routes are those of an earlier round of the search. The last round's corrected potential lost one of them, or put its site or top at a point that DFT hadn't converged, within 0.1 eV.", "r²SCAN+rVV10 converged on a lower minimum than the one given, which the search's last paths don't include, so it may have missed a lower site.", "The search met a structure in which the atom has gone beneath the surface, or displaced or reacted with its atoms, and which is 0.44 eV lower in r²SCAN+rVV10. So any barriers are those of a metastable adatom, and the barrier to that structure, which wasn't calculated, may be lower.", "In r²SCAN+rVV10 a path between sites that is lower than the hop leads down into a rearranged structure, on the corrected potential. It wasn't counted as a hop, so the atom may well sink or react before it hops, and no rates are given.", "At the lowest site the atom lies within the top layers, with six or more of their atoms around it, so it is no ordinary adatom.", "At the lowest site one Ge–H bond has gone from 1.54 to 2.79 Å, with that H 1.62 Å from the adatom. So the adsorption energy includes a partial or whole reaction with the surface, and a hop may break and remake such bonds. Routes on which the atom carries that H away weren't counted, and may be far easier.", "In r²SCAN+rVV10 the other site 1 and rearranged structure have partly filled or nearly touching levels, so the energy and moment there may depend on the cell and the k-mesh, and no polaron was sought."]}, "run_times": ["r²SCAN+rVV10 relaxation of a clean slab (80 atoms): 104 s on 16 vCPUs (AMD EPYC).", "search for sites and paths on the learned potential PET-MAD-S v1.6.0 (81 atoms): 4,985 s on 8 vCPUs (AMD EPYC).", "r²SCAN+rVV10 single points that steer the search in the DFT code, 137 runs (81 atoms): 124 to 1,429 s each on 16 vCPUs (AMD EPYC, AMD EPYC 9755, Intel Xeon, Intel Xeon 6975P-C, Intel Xeon Platinum 8259CL, Intel Xeon Platinum 8375C, Intel Xeon Platinum 8488C).", "search for sites and paths on the learned potential PET-MAD-S v1.6.0, corrected to the DFT points so far, 23 runs (81 atoms): 2,522 to 11,004 s each on 16 vCPUs (AMD EPYC, Intel Xeon).", "r²SCAN+rVV10 points that settle a minimum, and its search for lower states, in the DFT code, 10 runs (81 atoms): 385 to 1,995 s each on 16 vCPUs (AMD EPYC, Intel Xeon, Intel Xeon 6975P-C).", "r²SCAN+rVV10 points that settle a saddle, and its search for lower states, in the DFT code, 38 runs (81 atoms): 342 to 2,891 s each on 16 vCPUs (AMD EPYC, AMD EPYC 9755, Intel Xeon, Intel Xeon 6975P-C).", "search for sites between the caps, on the learned potential PET-MAD-S v1.6.0 (81 atoms): 172 s on 16 vCPUs (AMD EPYC).", "search for sites between the caps, on the learned potential PET-OMat-S v1.0.0 (81 atoms): 60 s on 16 vCPUs (Intel Xeon).", "r²SCAN+rVV10 single points that steer the search in the DFT code, 15 runs (81 atoms): 14 to 29 s each on one H100.", "r²SCAN+rVV10 points that settle a saddle, and its search for lower states, in the DFT code, 12 runs (81 atoms): 45 to 197 s each on one H100.", "r²SCAN+rVV10 points that settle a minimum, and its search for lower states, in the DFT code, 3 runs (81 atoms): 54 to 94 s each on one H100.", "r²SCAN+rVV10 single point of a clean slab, with the search for lower states, in the DFT code (80 atoms): 161 s on 16 vCPUs (AMD EPYC).", "r²SCAN+rVV10 states of a free atom in the DFT code (1 atoms): 242 s on 8 vCPUs (AMD EPYC).", "r²SCAN+rVV10 single point of a clean slab, for its band edges, in the DFT code (80 atoms): 9 s on one H200.", "rev-vdW-DF2 relaxation of a clean slab, 2 runs (80 atoms): 44 to 374 s each on 16 vCPUs (AMD EPYC 9755, Intel Xeon 6975P-C).", "rev-vdW-DF2 single point of a clean slab, with the search for lower states, in the DFT code (80 atoms): 160 s on 16 vCPUs (AMD EPYC).", "rev-vdW-DF2 states of a free atom in the DFT code (1 atoms): 81 s on 8 vCPUs (AMD EPYC).", "rev-vdW-DF2 points that settle a saddle, and its search for lower states, in the DFT code, 4 runs (81 atoms): 39 to 72 s each on one H100.", "rev-vdW-DF2 points that settle a minimum, and its search for lower states, in the DFT code, 3 runs (81 atoms): 36 to 69 s each on one H100.", "PBEsol relaxation of a clean slab, 2 runs (80 atoms): 28 to 129 s each on 16 vCPUs (Intel Xeon).", "PBEsol single point of a clean slab, with the search for lower states, in the DFT code (80 atoms): 98 s on 16 vCPUs (Intel Xeon).", "PBEsol states of a free atom in the DFT code (1 atoms): 33 s on 8 vCPUs (AMD EPYC).", "PBEsol points that settle a saddle, and its search for lower states, in the DFT code, 16 runs (81 atoms): 28 to 67 s each on one H100.", "PBEsol points that settle a minimum, and its search for lower states, in the DFT code, 6 runs (81 atoms): 32 to 67 s each on one H100.", "PBEsol single points that steer the search in the DFT code, 42 runs (81 atoms): 11 to 32 s each on one H100.", "HSE06+D3(BJ) single point of a clean slab, with the search for lower states, in the DFT code (80 atoms): 1,901 s on 32 vCPUs (AMD EPYC 9755).", "HSE06+D3(BJ) states of a free atom in the DFT code (1 atoms): 86 s on 8 vCPUs (AMD EPYC).", "HSE06+D3(BJ) single point of a clean slab, for its band edges, in the DFT code (80 atoms): 112 s on 32 vCPUs (AMD EPYC 9755).", "HSE06+D3(BJ) single points, with the search for lower states, in the DFT code (81 atoms): 122 s on one H100."]}